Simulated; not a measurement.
{"formula": "YN", "space_group": "Fm-3m", "property": "barrier to an ion's migration", "of": {"ion": "Y", "charge": 3, "mechanism": "interstitial", "path": "the easiest"}, "method": {"name": "r²SCAN in a supercell, on paths from nudged elastic bands in the learned potential PET-MAD", "program": "The DFT code, with UPET 0.3.1 and ASE 3.30 for the paths", "known_error": "For insulators' own interstitials we have compared only four barriers with measurements, and plain r²SCAN was 0.2 to 0.4 eV too low for F in three fluorites, and 0.06 for Ag in AgBr; the highest of those barriers is about 1.0 eV."}, "notes": ["The barrier is the least energy, above the lowest form of one isolated interstitial, at which the hops that were found join into an endless path. The energy to make the interstitial, its binding to other defects, and zero-point motion are left out.", "The potential's own values, the hops' lengths and the size corrections come from structures that the learned potential PET-MAD relaxed and DFT didn't. The potential was trained on r²SCAN, and has no notion of charge.", "Each energy has its own size correction, for the strain between the defect and its periodic copies, which the potential finds in a cell of 324 atoms. By a sum over point charges, the charge's interaction with its copies makes the barrier too high by about 1.2 eV divided by the static permittivity, which wasn't calculated.", "Fixed settings of the search for hops, unless a run says otherwise: BFGS relaxes the defect's forms to 0.015 eV/Å or for 150 steps, whichever comes first. A band starts with 5 to 9 images between its ends, and has springs of 1 eV/Å² and the improved tangent. FIRE moves it to 0.3 eV/Å or for 25 steps, and then, with its top image climbing and looser limits for the others, to 0.04 eV/Å or for 80 steps. A band that passes a resting place is split there. A top image that hasn't settled is then moved on its own, by BFGS. A hop is given up if its ends relax to other places, if over 0.12 eV/Å is left on its top image, or if an atom jumps over 2.2 Å between images. In a larger cell BFGS relaxes each form and saddle to 0.01 eV/Å or for 110 steps, with a saddle kept from moving along its band. Any band still running 120 minutes into the search is stopped, and so is any relaxation at 180 minutes.", "Fixed settings of DFT's correction of a hop: it takes up to 10 quasi-Newton steps, which start from the potential's force constants and move no atom over 0.2 Å. They end once the next is predicted to change the energy by under 0.02 eV, or 0.06 after the last that is allowed, and that change is added. A saddle whose first forces reach 0.15 eV/Å (rms) is also tested by a step off it, if any step is left."], "caution": "Some of these results are doubtful; see the notes after them.", "structure": {"cell": {"a": 4.896}, "sites": [["Y", "4a", 0, 0, 0], ["N", "4b", 0.5, 0.5, 0.5]], "relaxed_in": "r²SCAN", "starting_structure": "a measured one from the Crystallography Open Database"}, "values": {"barrier_eV": 1.25, "path_crosses_the_crystal": "in all three directions", "hops_calculated_in_DFT": [{"between": "two like interstitial sites", "atoms_move_by_Å": [2.12, 2.12], "saddle_above_the_lowest_form_eV": 1.25}], "neighbours_of_the_ion_that_moves_farthest": {"at_the_limiting_saddle": "3 N at 2.16 Å and 4 Y at 2.62 to 2.72 Å", "nearest_other_atom_there": "N at 2.62 Å", "nearest_N_there_had_they_not_moved": "2.00 Å"}, "size_correction_in_the_barrier_eV": -0.11, "by_the_learned_potential_alone": {"barrier_eV": 1.07, "energies_along_the_limiting_hop_without_size_correction_eV": [0.0, 0.22, 0.83, 1.18, 0.71, 0.17, 0.0], "limiting_hop_bows_by_Å": 0.0}}, "ground_state": {"method": "r²SCAN", "program": "dft", "energy_above_hull_meV_per_atom": 0, "magnetic_order": "none"}, "notes_on_the_results": {"notes": ["The supercell has 54 atoms and repeats every 10.4 Å, with the crystal's lattice held. The interstitial is made by adding Y³⁺, against a uniform background charge, so no polaron goes with it. A real interstitial may take a lower charge than that.", "As the potential relaxes it, without DFT, the interstitial is at (0.25, 0.25, 0.25), with 4 N at 2.18 Å and 4 Y at 2.55 Å.", "On the potential's interstitial and saddle, r²SCAN found forces of 0.22 eV/Å (rms). Relaxing them in r²SCAN moved atoms by up to 0.10 Å. That took 1 step for the interstitial and 2 steps for the saddle.", "In the supercell the potential has 1.18 eV for the saddle that limits its own easiest path, and on the same structures, with no atom moved, a second potential, PET-OMat, has 1.41 eV.", "The search follows a limited number of forms and hops, and can miss a lower path. Of 5 candidate hops, 2 were followed to a saddle, and 1 of those proved to be several hops in a row.", "The remaining notes are on the crystal's structure and ground state.", "At its size, the gap in r²SCAN is typically 20 to 40% too narrow, by our tests, and can be under half the real one."]}, "run_times": {"this_property": ["The learned potential PET-MAD, relaxations and nudged elastic bands for an interstitial's hops (55 atoms, at least 2 paths, minima and saddles relaxed again with 325 atoms): 1.7 min on 16 vCPUs (Intel Xeon).", "The learned potential PET-MAD, finite-difference Hessian to precondition DFT's steps, 2 runs (55 atoms): 35 to 42 s each on 4 vCPUs (AMD EPYC).", "r²SCAN single point, 5 runs (55 atoms, 2×2×2 k-mesh, charged cell): 14 to 20 s each on 4 vCPUs (AMD EPYC), summing to 80 s.", "r²SCAN single point (55 atoms, 2×2×2 k-mesh, charged cell): 12 s on 16 vCPUs (AMD EPYC).", "Together these used 40 vCPU-minutes."]}}